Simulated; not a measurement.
{"formula": "NpRh2Ge2", "space_group": "I4/mmm", "property": "a calculation that gave no result", "of": {"calculation": "small strains"}, "method": {"name": "small strains, for the crystal as relaxed in r²SCAN", "program": "The DFT code for the ground state"}, "notes": ["The remaining notes are on the crystal's structure and ground state.", "A partly filled 5f shell has several states in r²SCAN, and a calculation can end in one that is up to 0.1 eV per atom above the lowest, with another gap and another ranking of the magnetic orders. In our tests, r²SCAN's volumes for metals with moments on uranium, plutonium or americium ran from 6% too small to 15% too large.", "The ground state's moments on neptunium are the spins alone, without the orbital moments that spin–orbit coupling brings. The real moments on neptunium, and their order, may be quite different, and in many such metals they vanish.", "DFT can miss strong correlation in the 5f bands of neptunium, so the real states at the Fermi level may be quite different.", "r²SCAN can give a metal moments that are too large, or that the real one lacks, and can choose the wrong order."], "caution": "The crystal's structure or ground state is in some doubt; see the notes after the results.", "structure": {"cell": {"a": 4.133, "c": 10.483}, "sites": [["Np", "2a", 0, 0, 0], ["Rh", "4d", 0, 0.5, 0.25], ["Ge", "4e", 0, 0, 0.3762]], "relaxed_in": "r²SCAN", "starting_structure": "a calculated one from the Materials Project"}, "ground_state": {"method": "r²SCAN", "program": "dft", "energy_above_hull_meV_per_atom": 0, "magnetic_order": "ferromagnetic", "kind_of_order_is_decided_in_this_method": false}, "notes_on_the_results": {"notes": ["A strained cell's electrons did not reach self-consistency.", "The remaining notes are on the crystal's structure and ground state.", "The magnetic order is undecided, since an order that lay near or below parallel spins in rougher runs has no final run on this structure."]}, "run_times": {"this_calculation": ["r²SCAN relaxation in a fixed cell for the elastic constants, with its SCF unconverged, 18 runs (10 atoms, 1,183 k-points, spin-polarised): from 9.4 min to 34 min on 16 vCPUs (AMD EPYC), summing to 6.3 h.", "r²SCAN relaxation in a fixed cell for the elastic constants, 6 runs (10 atoms, 1,183 k-points, spin-polarised): from 8.1 min (4 steps) to 29 min (5 steps) on 16 vCPUs (AMD EPYC), summing to 1.8 h.", "Together these used 130 vCPU-hours."]}}